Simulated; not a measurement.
{"material": "amorphous Sb₆₀Ge₆Se₃₄", "family": "selector and phase-change alloys", "design": {"base": "Sb", "second": "Se", "second_percent": 34, "third": "Ge", "third_percent": 6, "fourth": null, "fourth_percent": 0}, "nominal_atomic_percent": {"Ge": 6.0, "Sb": 60.0, "Se": 34.0}, "method": "One cell of this glass, which learned potentials quenched from the melt and DFT then relaxed. One cell's values scatter about the glass's. The melts were cooled under a load, which was chosen to bring six trial glasses near their measured densities. So fast a quench leaves more disorder than a real glass has, and the composition may really crystallise or unmix. VASP then calculated the cells in r²SCAN+rVV10 at one k-point, without spin. A cell counts as relaxed if no force is over 0.15 eV/Å. A learned potential proposes how the ions follow a strain or a field, and directions in which it slides are pinned. That can leave one cell's modulus a fifth too high. The moduli are Voigt's averages, an upper bound. Neighbours are counted within 0.4 Å of the sum of their covalent radii but not across four-membered rings, and their means are over the atoms. The mean bond length averages each kind of bond's median. The formation energy is from the elements' crystals and molecules, whose runs had their own cutoff and k-meshes, with no correction. The electrons' responses are plain r²SCAN's. The spectrum is of independent electrons on a finer mesh, with the empty bands raised by HSE06's shift. Tauc's line is fitted where α is 100,000 to 400,000 per cm. The index is at 1550 nm, from that spectrum alone. The index leaves out the defects' absorption, below the Tauc gap or under 0.25 eV in r²SCAN. A nearly gapless cell's index can be a fifth from the others'.", "check_against_measurements": {"summary": "Against measurements on chalcogenide films and glasses, this method's mean error, and its root-mean-square error in a change, were: density 3% low and 4% (32 cases, and 1 with no value); Young's modulus 14% low and 20% (32 cases); index 7% high and 11% (18 cases); dielectric constant κ 4% high and 24% (8 cases, and 2 with no value); Tauc gap 22% low and 29% (27 cases). Over amorphous materials of all sorts, they were 1% high and 2% for 50 bond lengths, and 1% high and 13% for 53 coordination numbers. Between like materials the Tauc gap did no better than predicting no change. There were too few cases to judge dielectric constant κ. No formation energy or thermal conductivity was compared.", "properties": {"density": {"bar": "met", "least_change_taken_as_resolved": "10%"}, "Young's modulus": {"bar": "missed, with an error in a change of 20%, against a bar of 13% and 44% for predicting no change", "least_change_taken_as_resolved": "22%"}, "refractive index": {"bar": "missed, with an error in a change of 11%, against a bar of 3.5% and 22% for predicting no change", "least_change_taken_as_resolved": "13%"}, "mean bond length": {"bar": "missed, with an error in a change of 2.7% among films, against a bar of 2% and 22% for predicting no change", "least_change_taken_as_resolved": "4%"}, "mean coordination number": {"bar": "missed, with an error in a change of 13% (15% among films), against a bar of 10% and 69% for predicting no change", "least_change_taken_as_resolved": "17%"}}, "failed": {"Tauc gap, between like materials": "an error in a change of 29%, against a bar of 9% and 24% for predicting no change"}}, "atoms_in_the_cell": {"Ge": 6, "Sb": 60, "Se": 34}, "density_g_per_cm3": 5.659, "youngs_modulus_gpa": 25.425, "mean_coordination": 2.94, "mean_bond_length_angstrom": 2.759, "formation_energy_ev_per_atom": -0.011, "refractive_index": 5.262, "bulk_modulus_gpa": 22.177, "shear_modulus_gpa": 9.712, "hse06_gap_between_levels_at_gamma_ev": 0.373, "failures": ["It gave no response to a field. Its gap in r²SCAN is under 0.25 eV, which is too narrow for a finite field."], "structure_from_the_learned_potential": {"cubic_cell_side_angstrom": 14.383, "positions_angstrom": {"Ge": [[1.547, 10.948, 5.648], [8.55, 1.793, 10.559], [3.738, 7.646, 1.937], [14.264, 4.03, 12.541], [13.631, 7.754, 13.722], [11.894, 11.42, 9.513]], "Sb": [[4.79, 11.113, 2.078], [8.628, 13.784, 8.543], [0.207, 14.004, 6.876], [3.006, 4.596, 3.493], [10.101, 3.582, 6.741], [2.553, 3.999, 12.871], [5.406, 1.941, 10.706], [2.439, 0.356, 5.07], [10.612, 11.205, 0.186], [9.241, 9.285, 2.884], [7.069, 5.71, 4.265], [3.769, 8.251, 7.591], [13.461, 1.487, 13.276], [0.16, 7.674, 10.145], [7.349, 9.574, 9.353], [8.152, 11.311, 7.009], [2.681, 2.056, 8.817], [13.978, 9.017, 3.6], [6.017, 2.799, 3.27], [11.456, 13.547, 7.925], [3.07, 2.498, 0.907], [11.539, 8.258, 5.02], [7.746, 14.219, 1.383], [6.049, 4.738, 6.812], [11.125, 11.655, 5.76], [0.506, 11.447, 13.186], [9.007, 8.406, 12.994], [6.497, 1.852, 13.455], [12.054, 13.307, 1.557], [0.332, 13.702, 0.494], [6.27, 12.645, 5.279], [7.297, 9.599, 0.74], [10.472, 14.001, 4.222], [10.776, 5.241, 10.468], [2.588, 11.971, 7.879], [10.854, 1.342, 0.279], [12.981, 1.588, 5.381], [5.109, 14.252, 2.566], [13.619, 4.931, 10.082], [14.204, 1.842, 8.749], [2.172, 9.727, 1.258], [7.75, 8.543, 5.208], [8.705, 1.056, 6.195], [2.76, 4.818, 9.683], [14.168, 3.185, 1.856], [10.479, 4.328, 13.209], [4.88, 7.575, 12.514], [13.11, 0.12, 10.78], [0.015, 4.021, 6.242], [7.586, 12.693, 12.578], [12.247, 9.0, 1.248], [4.768, 10.788, 10.225], [12.136, 8.162, 11.573], [13.278, 8.588, 7.641], [0.252, 5.35, 3.735], [10.748, 6.835, 2.571], [5.254, 9.976, 4.712], [12.206, 11.03, 12.183], [1.135, 12.927, 10.798], [13.753, 11.84, 4.385]], "Se": [[8.536, 12.486, 3.21], [3.459, 8.378, 10.199], [5.402, 3.742, 0.497], [6.204, 7.42, 7.689], [2.625, 5.889, 7.317], [9.526, 0.007, 12.076], [8.864, 10.948, 11.126], [6.257, 1.991, 5.936], [2.766, 1.644, 11.604], [13.224, 5.402, 14.261], [5.029, 10.19, 12.813], [8.224, 4.561, 8.197], [8.429, 2.072, 2.549], [2.529, 2.817, 6.033], [4.132, 6.934, 4.201], [7.252, 7.304, 11.414], [5.841, 13.397, 10.834], [4.345, 13.65, 6.937], [9.5, 4.709, 4.452], [0.132, 1.008, 3.355], [8.062, 3.676, 12.23], [4.033, 0.183, 0.151], [1.577, 8.147, 13.412], [14.351, 11.016, 9.294], [2.51, 11.79, 3.539], [2.499, 5.754, 1.104], [5.252, 4.659, 10.37], [1.346, 8.592, 5.761], [12.314, 6.321, 6.681], [10.798, 2.589, 9.953], [5.951, 7.329, 0.859], [11.639, 2.992, 2.253], [10.894, 9.379, 8.74], [9.143, 6.151, 0.081]]}}, "structure_relaxed_by_dft": {"cubic_cell_side_angstrom": 14.517, "positions_angstrom": {"Ge": [[1.563, 11.252, 5.582], [8.712, 1.581, 10.579], [3.676, 7.97, 1.964], [14.303, 3.964, 12.672], [13.71, 7.696, 13.865], [12.212, 11.555, 9.692]], "Sb": [[4.633, 11.314, 2.01], [8.856, 13.823, 8.654], [0.183, 14.091, 6.849], [3.006, 4.92, 3.695], [10.016, 3.141, 6.743], [2.489, 4.038, 12.931], [5.454, 2.054, 10.764], [2.472, 0.411, 5.131], [10.781, 11.259, 0.436], [9.352, 9.522, 2.879], [7.348, 5.593, 4.217], [3.931, 8.36, 7.636], [13.597, 1.39, 13.433], [0.138, 7.554, 10.27], [7.469, 9.628, 9.342], [8.194, 11.318, 7.013], [2.66, 2.074, 8.866], [14.02, 8.859, 3.915], [6.023, 3.016, 3.358], [11.625, 13.553, 7.962], [3.286, 2.704, 0.854], [11.474, 8.181, 5.246], [7.807, 14.453, 1.395], [6.154, 4.804, 6.788], [11.21, 11.618, 5.809], [0.534, 11.621, 13.272], [9.084, 8.566, 13.211], [6.555, 1.916, 13.497], [12.289, 13.437, 1.674], [0.438, 13.794, 0.556], [6.378, 12.936, 5.35], [7.412, 9.918, 0.732], [10.467, 14.042, 4.353], [10.805, 5.096, 10.648], [2.915, 11.946, 7.841], [10.965, 1.269, 0.25], [13.046, 1.499, 5.332], [5.087, 14.223, 2.406], [13.643, 4.882, 10.211], [14.331, 1.778, 8.822], [1.775, 9.865, 0.878], [7.711, 8.86, 5.192], [8.471, 0.698, 6.169], [2.771, 4.87, 9.722], [14.382, 3.239, 1.909], [10.465, 4.266, 13.445], [4.953, 7.937, 12.68], [13.415, 0.014, 10.883], [14.357, 3.932, 6.338], [7.841, 12.795, 12.758], [12.565, 9.093, 1.34], [4.995, 11.013, 10.201], [12.238, 8.21, 11.698], [13.289, 8.532, 7.812], [0.137, 5.38, 3.878], [10.768, 7.028, 2.397], [5.258, 10.3, 4.698], [12.308, 11.08, 12.412], [1.319, 12.938, 10.768], [13.698, 11.786, 4.248]], "Se": [[8.515, 12.617, 3.184], [3.414, 8.733, 10.162], [5.536, 3.945, 0.209], [6.407, 7.55, 8.016], [2.66, 6.021, 7.408], [9.798, 14.492, 12.241], [9.074, 10.932, 11.444], [5.816, 2.328, 5.901], [2.832, 1.707, 11.679], [13.279, 5.348, 14.412], [5.101, 10.529, 12.827], [8.24, 4.265, 8.231], [8.404, 2.077, 2.733], [2.339, 2.837, 6.165], [4.277, 7.166, 4.213], [7.307, 7.424, 11.653], [6.196, 13.518, 10.905], [4.423, 13.908, 7.107], [9.736, 4.648, 4.64], [0.27, 1.049, 3.433], [8.194, 3.645, 12.251], [4.082, 0.327, 14.504], [1.549, 8.057, 13.47], [0.059, 11.066, 9.331], [2.322, 11.935, 3.288], [2.644, 5.83, 1.236], [5.287, 4.696, 10.441], [1.385, 8.899, 5.965], [12.229, 6.28, 6.958], [10.948, 2.528, 9.999], [5.946, 7.696, 0.815], [11.861, 2.945, 2.259], [11.087, 9.539, 8.953], [9.187, 6.192, 0.232]]}}, "run_times": ["melt and quench on a learned NEP in LAMMPS, and an anneal on PET-MAD-S 1.6, 6 runs (100 atoms): 866 to 1,388 s each on 4 vCPUs (AMD EPYC).", "r²SCAN+rVV10 relaxation in VASP, 6 runs (100 atoms): 549 to 1,542 s each on 16 vCPUs (AMD EPYC, Intel Xeon).", "r²SCAN response to a field in VASP, with no result, 3 runs: 92 to 135 s each on 16 vCPUs (AMD EPYC).", "r²SCAN+rVV10 elastic constants in VASP, 6 runs (100 atoms): 583 to 1,783 s each on 16 vCPUs (AMD EPYC, Intel Xeon).", "HSE06 levels in VASP, 4 runs (100 atoms): 194 to 307 s each on 16 vCPUs (AMD EPYC, Intel Xeon).", "r²SCAN optical spectrum in VASP, 4 runs (100 atoms): 519 to 886 s each on 16 vCPUs (AMD EPYC, Intel Xeon).", "r²SCAN response to a field in VASP (100 atoms): 6,677 s on 16 vCPUs (AMD EPYC)."]}